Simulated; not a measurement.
{"formula": "NiCu5Au4", "space_group": "P4/mmm", "property": "orbital make-up of the electronic states", "method": {"name": "r²SCAN, with Löwdin's projections of the states", "program": "our DFT code", "known_error": "In our tests on 61 crystals, our DFT code and VASP agreed within 0.05 eV on a centre and 1 point on a share nine times in ten, but another choice of orbitals often changes a share by 10 to 60% of itself, and typically moves a centre by 0.1 eV, or by 0.3 for an early metal's d and 0.7 for a metal's p."}, "notes": ["Our DFT code projects the states on free atoms' orbitals, made orthogonal by Löwdin's method, and our own script averages over energy, so counts and shares are approximate.", "A shell's centre is the mean energy of the middle 80% of its filled states, over all its element's atoms, and its marks are the means around their 10% and 90% points. Its count includes its share of the bonds, so a formally empty shell has one too.", "Energies are from the Fermi level, and states are counted down to −12 eV. A shell may have gaps between its marks, so its centre is a mean and needn't be a level. Weight in a distant band can pull a mark far out, and the centre too.", "Densities of states are of both spins, and are converged to about 5%, except beside narrow peaks and in dips. Those at the Fermi level are averaged over about 0.1 eV, so beside a steep edge they take in its tail.", "These states are calculated without spin–orbit coupling, which would split Au 5d."], "caution": "Some of these results are doubtful; see the notes after them.", "values": {"filled_shells": {"Ni 3d": {"electrons_per_atom": 8.9, "centre_eV": -1.32, "lower_mark_eV": -3.5, "upper_mark_eV": -0.4}, "Cu 3d": {"electrons_per_atom": 9.8, "centre_eV": -2.59, "lower_mark_eV": -4.4, "upper_mark_eV": -1.6}, "Au 5d": {"electrons_per_atom": 9.7, "centre_eV": -4.93, "lower_mark_eV": -6.6, "upper_mark_eV": -2.4}}, "states_at_the_fermi_level_per_eV_per_atom": 0.31, "mean_states_per_eV_per_atom_in_ranges_from_the_fermi_level": {"−1.5 to 0 eV": 0.82, "−0.3 to 0 eV": 0.4, "0 to 0.3 eV": 0.3, "0 to 1.5 eV": 0.29}, "shares_at_the_fermi_level_percent": {"Ni 3d": 23, "Cu 3d": 17, "Au 5d": 11, "the rest": 49}, "states_at_the_fermi_level_per_eV_per_atom_of_its_element": {"Ni 3d": 0.73, "Cu 3d": 0.11, "Au 5d": 0.086}}, "structure": {"cell": {"a": 2.827, "c": 17.258}, "sites": [["Ni", "1a", 0, 0, 0], ["Cu", "1d", 0.5, 0.5, 0.5], ["Cu", "2h", 0.5, 0.5, 0.0806], ["Cu", "2h", 0.5, 0.5, 0.2897], ["Au", "2g", 0, 0, 0.1846], ["Au", "2g", 0, 0, 0.395]], "relaxed_in": "r²SCAN", "starting_structure": "a calculated one from the Alexandria database"}, "ground_state": {"method": "r²SCAN", "program": "our DFT code", "energy_above_hull_meV_per_atom": 32, "magnetic_order": "none"}, "notes_on_the_results": {"notes": ["Within 1.5 eV of the Fermi level the density of states, per eV and atom and averaged over about 0.1 eV, is highest (1.09) at −1.05 eV. Within 1.5 eV of the Fermi level it is lowest (0.27) at the upper end of that range.", "The rest of the states lies in shells that aren't named, such as most elements' outer s, or in no orbital, as between the atoms. At the Fermi level it is so large that the named shells are a poor description. Most metals' empty p shells aren't projected on, so their neighbours' counts and shares take in part of that weight."]}, "run_times": {"this_property": ["Our DFT code, r²SCAN single point with density of states (10 atoms, 507 k-points, 2,116-point k-mesh for the density of states): 24 s on 16 vCPUs (AMD EPYC)."]}}